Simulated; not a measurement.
{"formula": "CaPdZn2Ge", "space_group": "Imm2", "property": "optical response and colour of a metal", "method": {"name": "r²SCAN", "program": "dft", "known_error": "In our tests on 21 metals, its reflectance near 633 nm missed the measured one by 4 percentage points in the median, but by 19 to 28 in copper, TiN and AuAl₂, and in an earlier test by 38 in VN."}, "notes": ["The spectrum is that of independent particles, without local fields or spin–orbit coupling. The free electrons' damping isn't calculated, but taken as 0.1 eV. The transitions between bands are smeared by 0.1 eV, and their lifetimes, which would smooth peaks and dips, are left out.", "A reflectance is a flat surface's at normal incidence, and the colour is that of its mirror reflection in daylight. They and ε are means over polarisations. The film is free-standing and has that mean ε, and the sunlight is AM1.5G. The sphere is far smaller than the wavelength, and a value for a range is a mean over photon energy.", "The lowest plasmon is taken as the first energy at which ε₁ rises through zero with an ε₂ under 2, or under 5 if that zero is sharp. The strongest peak of energy loss can lie far higher. Over 8 eV ε₁ often grazes zero, so the plasmon can be many eV wide, and another zero could have counted. Its energy hasn't been tested against measurement."], "values": {"unscreened_plasma_energy_of_free_electrons_eV": 5.59, "least_unscreened_plasma_energy_over_polarisations_eV": 5.14, "polarisation_of_plasmon_and_onset": "along c", "lowest_plasmon_eV": 13.08, "interband_onset_eV": null, "reflectance_percent": {"450 nm": 50, "550 nm": 56, "633 nm": 62, "650 nm": 63}, "permittivity_at_633_nm": {"ε1": -8.3, "ε2": 13}, "interband_ε2": {"0.5 eV": 55, "0.75 eV": 26, "1 eV": 24, "1.25 eV": 19, "1.5 eV": 16, "2 eV": 12, "3 eV": 7.5, "5 eV": 6.4}, "plasmonic_quality_−ε1/ε2_at_633_nm": 0.62, "colour_CIELAB": {"L*": 80, "a*": 1, "b*": 6, "C*": 6}, "sunlight_absorbed_by_an_opaque_piece_percent": 36, "daylight_through_a_10_nm_film_percent": 36, "width_of_hyperbolic_range_eV": 0.0, "absorption_of_a_small_sphere_in_water_um2_per_um3": {"400 to 700 nm": 27, "700 to 1350 nm": 5.9}, "mean_interband_ε2_from_800_to_2500_nm": 25}, "structure": {"cell": {"a": 4.164, "b": 4.239, "c": 10.512}, "sites": [["Ca", "2a", 0, 0, 0], ["Pd", "2b", 0, 0.5, 0.2589], ["Zn", "2a", 0, 0, 0.62], ["Zn", "2b", 0, 0.5, 0.7504], ["Ge", "2a", 0, 0, 0.3851]], "relaxed_in": "r²SCAN", "starting_structure": "a calculated one from the Alexandria database"}, "ground_state": {"method": "r²SCAN", "program": "dft", "energy_above_hull_meV_per_atom": 115, "magnetic_order": "none"}, "notes_on_the_results": {"notes": ["The free electrons' plasma energy is 5.59 eV (5.1 along a, 5.7 along b and 5.9 along c). The plasmon is given for light polarised along c, where the crystal conducts best. That polarisation's ε₁ first rises through zero at 3.50 eV, but with an ε₂ of 6.4 that is too damped to count as a plasmon. The lowest zero that is sharp, or has little loss, is the plasmon at 13.08 eV.", "Up to 8 eV, the mean ε₂ of the transitions between bands has a local peak of 7.9 at 4.5 eV. For light polarised along c, the ε₂ of the transitions between bands is already over 1 at 0.3 eV, the lowest energy that is looked at, so no onset is given. A clear window, in which it stays under 1 just above the plasmon, is looked for only where the plasmon lies under 5 eV.", "At 633 nm, depending on the polarisation, it reflects 58% along a, 62% along b and 66% along c, a contrast of 8 points.", "The absorption of a small sphere of it in water has no strong, clear peak between 0.5 and 5 eV, but rises to 78 μm² per μm³ by 5 eV. The sphere's plasmon needs ε₁ near −3.5 and a small ε₂.", "From 3.51 eV to 4.56 eV, ε₁ is negative for one polarisation and positive for another, and that is the widest of several such stretches. But to count as hyperbolic it has to be larger in size than ε₂ in both, and no such range is 0.05 eV wide. Within that stretch it comes nearest at 3.84 eV, where ε is −1.3 + 6.5i along a, 0.68 + 6.3i along b and 1.3 + 7.4i along c."]}, "run_times": {"this_property": ["r²SCAN single point with independent-particle optics (5 atoms, 768 k-points, 384-point k-mesh for the optics, 73 bands, k·p interpolation between the k-points): 90 s on 4 vCPUs (Intel Xeon)."]}}